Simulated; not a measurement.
{"film": "organosilicate glass (SiCOH) with two methyl groups to three Si", "gas": "H₂O", "bond": "Si–CH₃", "reaction": "Si–CH₃ + H₂O → Si–OH + CH₄", "method": "Plane-wave PAW DFT in VASP 6.6.1, at Γ, in fixed periodic cells with one molecule and no spin. The learned potential PET-MAD, with D3(BJ), proposed paths from each bond's roomiest sides, chose the bonds that DFT repeats, and chose the optimiser's steps. r²SCAN+rVV10 converged every minimum and saddle on its own forces at 400 eV, and relaxed down both sides of each saddle. Vibrations, and the energies that an outcome or a doubt quotes, are also at those settings. The other energies are single points at those structures, at 600 eV and with harder PAW datasets for most non-metals, in r²SCAN+rVV10, r²SCAN, rev-vdW-DF2 and PBE0-D3(BJ), of which the last three may prefer other structures. The top and the products were also tried as a triplet and with opposed spins, in r²SCAN+rVV10.", "cells": "The film is modelled by 5 periodic cells, with no surface, which were chosen from 12 for a low energy and a wide gap. Each was built from chosen groups, with no dangling bond, by Wooten, Winer and Weaire's bond switching on our own rough springs, at a chosen 1.45 g/cm³, so its chemistry is assumed, and a deposited film has more defects. The learned potential PET-MAD-S 1.6 then relaxed each, with or without a brief anneal, and kept whichever of 50 or more local disturbances lowered it, and r²SCAN+rVV10 relaxed it to zero stress. This record uses 3 of them, with their atoms relaxed again in VASP.", "atoms_in_a_cell": {"Si": 27, "C": 18, "O": 45, "H": 54}, "check_against_measurements": "These reactions missed our check against the literature, which is thin, and covers only H₂O and H₂ at Si–O, Ge–O, Si–Si and Si–N. With zero-point energies, r²SCAN+rVV10's lowest energies of reaction were 0.5 to 1.6 eV under four measured enthalpies, in silica, a sodium silicate and amorphous silicon, with one sign right. That mean error of 1.1 eV, or 530% of their size, misses both our first mark of 35% and the looser 0.3 eV that replaced it. Looking afterwards, we found each measured value between our lowest and typical ones, so these quickly made cells' most strained bonds are probably weaker than those that such measurements see. Only two of three measured orders were right, as H₂ came out harder to free from silicon than from its nitride. Two barriers met their mark of 25% on average, which says little: H₂'s release from silicon was 36% too high, and SiO₂'s typical barrier for H₂O matched a value that a model only extrapolates from the growth of cracks.", "known_errors": "In 14 such reactions of small molecules, all four functionals put the top too low against CCSD(T), by 0.16 to 0.23 eV on average (12 to 18%). So their agreement doesn't bound the error, and a rate may be 10³ to 10⁴ times too high at 25 °C, though tunnelling would raise the true one. Their energies of reaction were 0.03 to 0.05 eV off (4 to 8%). At 26 bonds in films, none of them a sulphide or selenide, our second DFT code agreed in r²SCAN+rVV10 to about 0.01 eV (1 to 2%). So did a 2×2×2 mesh, but for In₂O₃ and silicon's Si–Si, where it was 0.05 to 0.08 eV higher (3 to 13%). The search can miss the molecule's lowest pose near a bond, which leaves a barrier too low. The rest is by the learned potential. In a cell twice as wide, tops moved by 0.05 eV on average (3%) and products by 0.08 eV (13%), mostly down. The choice of random bonds leaves a typical value unsure by about 0.2 eV (11% of a top, and 27% of an energy of reaction), and a lowest value depends on these cells' few most strained bonds. In eight cases of silicon's compounds with no metal, a search with twice the effort moved no lowest or median top or energy of reaction by over 0.07 eV (7% of their mean size).", "definitions": "The molecule H–Y splits across one of the film's bonds M–X, to give M–Y and X–H. Here M is Si, X is C, and Y is the molecule's O. Energies over the free gas include the strain of making room in a cell of fixed volume, which a surface would spare, and which can outweigh the bonds' own energies in a dense film or for a large molecule. The molecule reacts alone, inside the film. A second molecule, a surface, a charge or a radical can lower the barrier greatly. Other reactions, as where H goes to an atom that isn't bonded to M, weren't searched, and may be easier or end lower. These products too may lie lower once they have moved further apart. The top is the path's highest saddle, and the barrier counts from the lowest minimum found before it, which is usually the intact molecule near the bond or bound to M. Its way through the film to that minimum isn't included, and may be the slower step. The potential also proposed other forms of the molecule and of the products near the path's two ends, and the ways between those and the path weren't followed. The energy of reaction is that of the products' lowest form found, with the molecule that leaves taken to the gas. Where the film relaxed lower once the gas was taken away, energies count from that. Rates are for one bond, by harmonic transition-state theory, with no tunnelling or back reaction. Only the molecule, M, X and X's own H vibrate, none more softly than 60 cm⁻¹. A prefactor goes with the barrier as given, and so holds the zero-point term. The rate at 1 bar is the rate once there times the chance that a molecule is there, in equilibrium with an ideal gas, and free energies have each gas at 1 bar. The film needn't last at these temperatures.", "search": "The cells have 54 such bonds. The potential searched 24 at random, and 24 more whose tops or products were their cell's lowest in a quicker look at the rest. At the random ones it found a saddle at 24. Those counts aren't DFT's.", "summary_eV": {"the lowest top over the free gas": {"r²SCAN+rVV10": 1.52, "r²SCAN": 1.73, "rev-vdW-DF2": 1.59, "PBE0-D3(BJ)": 1.69}, "the barrier at the bond with the lowest top": {"r²SCAN+rVV10": 1.97, "r²SCAN": 1.99, "rev-vdW-DF2": 1.93, "PBE0-D3(BJ)": 2.03}, "the lowest energy of reaction": {"r²SCAN+rVV10": -1.35, "r²SCAN": -1.44, "rev-vdW-DF2": -1.24, "PBE0-D3(BJ)": -1.23}, "a typical top over the free gas": {"r²SCAN+rVV10": 1.72, "r²SCAN": 1.91, "rev-vdW-DF2": 1.75, "PBE0-D3(BJ)": 1.88, "note": "It's over 3 bonds."}, "a typical barrier": {"r²SCAN+rVV10": 2.18, "r²SCAN": 2.2, "rev-vdW-DF2": 2.14, "PBE0-D3(BJ)": 2.27, "note": "It's over 3 bonds."}, "a typical energy of reaction": {"r²SCAN+rVV10": -1.21, "r²SCAN": -1.28, "rev-vdW-DF2": -1.08, "PBE0-D3(BJ)": -1.08, "note": "It's over 3 bonds."}}, "methods_agree_on": {"the sign of the lowest energy of reaction": true, "the sign of a typical energy of reaction": true, "the order of the bonds' tops": true, "the order of their energies of reaction": true}, "bonds": [{"cell": 1, "atoms_M_and_X": [13, 28], "chosen_for": "low products", "outcome": "The path has one saddle.", "over_the_free_gas_and_the_bare_film_eV": {"before the top": {"r²SCAN+rVV10": -0.24, "r²SCAN": -0.08, "rev-vdW-DF2": -0.14, "PBE0-D3(BJ)": -0.16}, "top": {"r²SCAN+rVV10": 1.89, "r²SCAN": 2.07, "rev-vdW-DF2": 1.92, "PBE0-D3(BJ)": 2.04}, "products": {"r²SCAN+rVV10": -1.35, "r²SCAN": -1.44, "rev-vdW-DF2": -1.24, "PBE0-D3(BJ)": -1.23}}, "barrier_eV": {"r²SCAN+rVV10": 2.13, "r²SCAN": 2.16, "rev-vdW-DF2": 2.06, "PBE0-D3(BJ)": 2.2}, "r²SCAN+rVV10": {"zero-point_energies_to_add_eV": {"before the top": 0.08, "top": -0.03, "products": 0.02}, "top's_imaginary_wavenumber_with_the_rest_of_the_film_held_per_cm": 970, "bare_film": {"M's_neighbours_Å": "O 1.62, O 1.63, O 1.63, C 1.84", "X's_neighbours_Å": "H 1.09, H 1.09, H 1.10, Si 1.84", "angles_at_X_from_M_degrees": [107, 112, 113], "distances_Å": {"M–X": 1.84}, "Bader_charges": {"M": 3.15, "X": -0.76}, "gap_at_Γ_eV": {"r²SCAN+rVV10": 6.13, "PBE0-D3(BJ)": 7.91}}, "before the top": {"distances_Å": {"M–X": 1.84, "M–Y": 3.54, "Y–H": 0.97, "X–H": 3.06}, "Bader_charges": {"M": 3.15, "X": -0.78, "Y": -1.23, "H": 0.62}, "Y's_neighbours_Å": "H 0.97, H 0.97", "gap_at_Γ_eV": {"r²SCAN+rVV10": 6.14, "PBE0-D3(BJ)": 7.94}}, "top": {"distances_Å": {"M–X": 2.13, "M–Y": 1.89, "Y–H": 1.3, "X–H": 1.3}, "Bader_charges": {"M": 3.2, "X": -0.67, "Y": -1.36, "H": 0.42}, "gap_at_Γ_eV": {"r²SCAN+rVV10": 5.69, "PBE0-D3(BJ)": 7.49}}, "products": {"distances_Å": {"M–Y": 1.62}, "Bader_charges": {"M": 3.26, "Y": -1.46}, "Y's_neighbours_Å": "H 0.97, Si 1.62", "gap_at_Γ_eV": {"r²SCAN+rVV10": 6.12, "PBE0-D3(BJ)": 7.92}}, "atoms_about_M_at_the_top_Å": "Si(M) 0.00 0.00 0.00; O 0.00 -1.32 0.97; O 0.34 1.52 0.52; O -1.64 0.20 -0.20; H(H) 1.11 -0.37 -1.37; O(Y) 1.85 -0.22 -0.31; C(X) 0.02 -0.53 -2.07; H 2.32 0.61 -0.19; H -0.67 -1.36 -1.96; H -0.45 0.36 -2.47; Si 0.89 -2.70 0.98; H 0.78 -0.85 -2.80; O 1.14 -3.14 -0.58; H 2.35 1.37 -2.15; H 3.15 -1.87 1.21; H -2.66 0.11 -3.02; H 3.99 1.26 0.84; H 0.57 -2.90 -3.71", "rates": {"25 °C": {"log10_prefactor_per_s": 13.9, "log10_rate_once_there_per_s": -22.1, "log10_rate_at_1_bar_per_s": -26.2, "its_range_over_the_methods": [-29.3, -26.2], "free_energy_of_reaction_eV": -1.31}, "400 °C": {"log10_prefactor_per_s": 12.7, "log10_rate_once_there_per_s": -3.2, "log10_rate_at_1_bar_per_s": -8.8, "its_range_over_the_methods": [-10.2, -8.8], "free_energy_of_reaction_eV": -1.27}, "900 °C": {"log10_prefactor_per_s": 12.3, "log10_rate_once_there_per_s": 3.2, "log10_rate_at_1_bar_per_s": -2.7, "its_range_over_the_methods": [-3.5, -2.7], "free_energy_of_reaction_eV": -1.19}}}}, {"cell": 2, "atoms_M_and_X": [3, 41], "chosen_for": "being typical", "outcome": "The path has one saddle.", "over_the_free_gas_and_the_bare_film_eV": {"before the top": {"r²SCAN+rVV10": -0.49, "r²SCAN": -0.3, "rev-vdW-DF2": -0.39, "PBE0-D3(BJ)": -0.4}, "top": {"r²SCAN+rVV10": 1.78, "r²SCAN": 1.96, "rev-vdW-DF2": 1.8, "PBE0-D3(BJ)": 1.95}, "products": {"r²SCAN+rVV10": -1.31, "r²SCAN": -1.37, "rev-vdW-DF2": -1.2, "PBE0-D3(BJ)": -1.18}}, "barrier_eV": {"r²SCAN+rVV10": 2.27, "r²SCAN": 2.27, "rev-vdW-DF2": 2.18, "PBE0-D3(BJ)": 2.34}, "r²SCAN+rVV10": {"zero-point_energies_to_add_eV": {"before the top": 0.08, "top": -0.02, "products": 0.03}, "top's_imaginary_wavenumber_with_the_rest_of_the_film_held_per_cm": 1044, "bare_film": {"M's_neighbours_Å": "O 1.63, O 1.64, O 1.64, C 1.83", "X's_neighbours_Å": "H 1.09, H 1.09, H 1.10, Si 1.83", "angles_at_X_from_M_degrees": [108, 111, 113], "distances_Å": {"M–X": 1.83}, "Bader_charges": {"M": 3.15, "X": -0.78}, "gap_at_Γ_eV": {"r²SCAN+rVV10": 6.23, "PBE0-D3(BJ)": 7.97}}, "before the top": {"distances_Å": {"M–X": 1.83, "M–Y": 3.35, "Y–H": 0.97, "X–H": 4.36}, "Bader_charges": {"M": 3.15, "X": -0.79, "Y": -1.27, "H": 0.63}, "Y's_neighbours_Å": "H 0.97, H 0.97", "gap_at_Γ_eV": {"r²SCAN+rVV10": 5.83, "PBE0-D3(BJ)": 7.81}}, "top": {"distances_Å": {"M–X": 2.13, "M–Y": 1.81, "Y–H": 1.29, "X–H": 1.31}, "Bader_charges": {"M": 3.2, "X": -0.67, "Y": -1.39, "H": 0.44}, "gap_at_Γ_eV": {"r²SCAN+rVV10": 5.79, "PBE0-D3(BJ)": 7.55}}, "products": {"distances_Å": {"M–Y": 1.62}, "Bader_charges": {"M": 3.26, "Y": -1.46}, "Y's_neighbours_Å": "H 0.97, Si 1.62", "gap_at_Γ_eV": {"r²SCAN+rVV10": 6.21, "PBE0-D3(BJ)": 7.95}}, "atoms_about_M_at_the_top_Å": "Si(M) 0.00 0.00 0.00; O 1.55 -0.02 -0.54; O -1.03 -1.29 -0.13; O -0.68 0.87 -1.29; H(H) -0.25 0.48 1.73; O(Y) 0.54 -0.54 1.65; C(X) -0.72 1.59 1.23; H 0.31 -1.46 1.87; H -0.09 2.33 0.73; H -1.75 1.66 0.89; H -0.67 1.87 2.29; H 2.68 1.15 1.61; O 0.05 -3.17 2.53; H 2.11 1.45 3.26; H -1.29 4.12 -0.10; H -0.66 -0.81 4.35", "rates": {"25 °C": {"log10_prefactor_per_s": 13.7, "log10_rate_once_there_per_s": -24.6, "log10_rate_at_1_bar_per_s": -24.9, "its_range_over_the_methods": [-27.6, -24.8], "free_energy_of_reaction_eV": -1.25}, "400 °C": {"log10_prefactor_per_s": 12.6, "log10_rate_once_there_per_s": -4.4, "log10_rate_at_1_bar_per_s": -8.2, "its_range_over_the_methods": [-9.6, -8.2], "free_energy_of_reaction_eV": -1.17}, "900 °C": {"log10_prefactor_per_s": 12.2, "log10_rate_once_there_per_s": 2.4, "log10_rate_at_1_bar_per_s": -2.4, "its_range_over_the_methods": [-3.2, -2.4], "free_energy_of_reaction_eV": -1.06}}}}, {"cell": 3, "atoms_M_and_X": [7, 40], "chosen_for": "being typical", "outcome": "The path has one saddle. The barrier counts from another minimum of the molecule's, which lies 0.20 eV under the path's start.", "over_the_free_gas_and_the_bare_film_eV": {"before the top": {"r²SCAN+rVV10": -0.39, "r²SCAN": -0.26, "rev-vdW-DF2": -0.35, "PBE0-D3(BJ)": -0.36}, "top": {"r²SCAN+rVV10": 1.69, "r²SCAN": 1.87, "rev-vdW-DF2": 1.73, "PBE0-D3(BJ)": 1.84}, "products": {"r²SCAN+rVV10": -1.15, "r²SCAN": -1.21, "rev-vdW-DF2": -0.98, "PBE0-D3(BJ)": -1.01}}, "barrier_eV": {"r²SCAN+rVV10": 2.09, "r²SCAN": 2.14, "rev-vdW-DF2": 2.08, "PBE0-D3(BJ)": 2.2}, "r²SCAN+rVV10": {"zero-point_energies_to_add_eV": {"before the top": 0.07, "top": -0.01, "products": 0.04}, "top's_imaginary_wavenumber_with_the_rest_of_the_film_held_per_cm": 1147, "bare_film": {"M's_neighbours_Å": "O 1.62, O 1.63, O 1.64, C 1.84", "X's_neighbours_Å": "H 1.10, H 1.10, H 1.10, Si 1.84", "angles_at_X_from_M_degrees": [110, 111, 111], "distances_Å": {"M–X": 1.84}, "Bader_charges": {"M": 3.15, "X": -0.79}, "gap_at_Γ_eV": {"r²SCAN+rVV10": 6.12, "PBE0-D3(BJ)": 7.88}}, "before the top": {"distances_Å": {"M–X": 1.85, "M–Y": 5.21, "Y–H": 0.97, "X–H": 3.91}, "Bader_charges": {"M": 3.15, "X": -0.73, "Y": -1.25, "H": 0.63}, "Y's_neighbours_Å": "H 0.97, H 0.97", "gap_at_Γ_eV": {"r²SCAN+rVV10": 6.03, "PBE0-D3(BJ)": 7.94}}, "top": {"distances_Å": {"M–X": 2.16, "M–Y": 1.8, "Y–H": 1.13, "X–H": 1.47}, "Bader_charges": {"M": 3.2, "X": -0.58, "Y": -1.4, "H": 0.56}, "gap_at_Γ_eV": {"r²SCAN+rVV10": 5.12, "PBE0-D3(BJ)": 6.8}}, "products": {"distances_Å": {"M–Y": 1.63}, "Bader_charges": {"M": 3.25, "Y": -1.46}, "Y's_neighbours_Å": "H 0.97, Si 1.63", "gap_at_Γ_eV": {"r²SCAN+rVV10": 6.17, "PBE0-D3(BJ)": 7.94}}, "atoms_about_M_at_the_top_Å": "Si(M) 0.00 0.00 0.00; O 0.19 -1.62 -0.17; O -1.12 0.71 -0.97; O -0.94 -0.06 1.40; O(Y) 1.09 1.21 0.76; H(H) 1.50 1.13 -0.29; C(X) 1.59 0.21 -1.44; H 0.67 2.00 1.19; H 1.00 -0.05 -2.32; H 2.32 -0.58 -1.25; H 2.16 1.10 -1.78; O -0.45 2.90 2.25", "rates": {"25 °C": {"log10_prefactor_per_s": 12.6, "log10_rate_once_there_per_s": -22.7, "log10_rate_at_1_bar_per_s": -23.5, "its_range_over_the_methods": [-26.5, -23.5], "free_energy_of_reaction_eV": -1.07}, "400 °C": {"log10_prefactor_per_s": 11.4, "log10_rate_once_there_per_s": -4.2, "log10_rate_at_1_bar_per_s": -7.9, "its_range_over_the_methods": [-9.3, -7.9], "free_energy_of_reaction_eV": -0.99}, "900 °C": {"log10_prefactor_per_s": 11.0, "log10_rate_once_there_per_s": 2.0, "log10_rate_at_1_bar_per_s": -2.5, "its_range_over_the_methods": [-3.2, -2.5], "free_energy_of_reaction_eV": -0.86}}}}, {"cell": 3, "atoms_M_and_X": [14, 36], "chosen_for": "a low top", "outcome": "The path has one saddle.", "over_the_free_gas_and_the_bare_film_eV": {"before the top": {"r²SCAN+rVV10": -0.41, "r²SCAN": -0.22, "rev-vdW-DF2": -0.28, "PBE0-D3(BJ)": -0.31}, "top": {"r²SCAN+rVV10": 1.53, "r²SCAN": 1.71, "rev-vdW-DF2": 1.57, "PBE0-D3(BJ)": 1.69}, "products": {"r²SCAN+rVV10": -1.16, "r²SCAN": -1.23, "rev-vdW-DF2": -1.02, "PBE0-D3(BJ)": -1.04}}, "barrier_eV": {"r²SCAN+rVV10": 1.95, "r²SCAN": 1.93, "rev-vdW-DF2": 1.86, "PBE0-D3(BJ)": 2.0}, "r²SCAN+rVV10": {"zero-point_energies_to_add_eV": {"before the top": 0.09, "top": -0.01, "products": 0.04}, "top's_imaginary_wavenumber_with_the_rest_of_the_film_held_per_cm": 1190, "bare_film": {"M's_neighbours_Å": "O 1.62, O 1.63, O 1.64, C 1.83", "X's_neighbours_Å": "H 1.09, H 1.10, H 1.10, Si 1.83", "angles_at_X_from_M_degrees": [111, 111, 111], "distances_Å": {"M–X": 1.83}, "Bader_charges": {"M": 3.15, "X": -0.69}, "gap_at_Γ_eV": {"r²SCAN+rVV10": 6.12, "PBE0-D3(BJ)": 7.88}}, "before the top": {"distances_Å": {"M–X": 1.83, "M–Y": 3.64, "Y–H": 0.97, "X–H": 3.67}, "Bader_charges": {"M": 3.15, "X": -0.7, "Y": -1.26, "H": 0.63}, "Y's_neighbours_Å": "H 0.97, H 0.97", "gap_at_Γ_eV": {"r²SCAN+rVV10": 5.53, "PBE0-D3(BJ)": 7.54}}, "top": {"distances_Å": {"M–X": 2.18, "M–Y": 1.76, "Y–H": 1.13, "X–H": 1.48}, "Bader_charges": {"M": 3.21, "X": -0.64, "Y": -1.4, "H": 0.57}, "gap_at_Γ_eV": {"r²SCAN+rVV10": 5.11, "PBE0-D3(BJ)": 6.78}}, "products": {"distances_Å": {"M–Y": 1.61}, "Bader_charges": {"M": 3.27, "Y": -1.46}, "Y's_neighbours_Å": "H 0.97, Si 1.61", "gap_at_Γ_eV": {"r²SCAN+rVV10": 6.13, "PBE0-D3(BJ)": 7.94}}, "atoms_about_M_at_the_top_Å": "Si(M) 0.00 0.00 0.00; O -1.19 1.09 0.25; O 1.41 0.64 -0.53; O -0.53 -0.59 -1.50; O(Y) -0.20 -1.61 0.69; H(H) 0.03 -1.01 1.62; C(X) 0.69 0.24 2.05; H 0.65 1.33 1.98; H -0.91 -2.26 0.48; H 1.74 -0.06 2.19; H 0.14 0.01 2.98; Si 0.29 -1.18 -2.74; O -2.13 -3.70 0.55", "rates": {"25 °C": {"log10_prefactor_per_s": 13.1, "log10_rate_once_there_per_s": -19.8, "log10_rate_at_1_bar_per_s": -21.0, "its_range_over_the_methods": [-24.0, -21.0], "free_energy_of_reaction_eV": -1.06}, "400 °C": {"log10_prefactor_per_s": 11.9, "log10_rate_once_there_per_s": -2.7, "log10_rate_at_1_bar_per_s": -7.0, "its_range_over_the_methods": [-8.3, -7.0], "free_energy_of_reaction_eV": -0.95}, "900 °C": {"log10_prefactor_per_s": 11.5, "log10_rate_once_there_per_s": 3.2, "log10_rate_at_1_bar_per_s": -2.0, "its_range_over_the_methods": [-2.8, -2.0], "free_energy_of_reaction_eV": -0.79}}}}, {"cell": 3, "atoms_M_and_X": [15, 35], "chosen_for": "a low top", "outcome": "The path has one saddle.", "over_the_free_gas_and_the_bare_film_eV": {"before the top": {"r²SCAN+rVV10": -0.44, "r²SCAN": -0.26, "rev-vdW-DF2": -0.35, "PBE0-D3(BJ)": -0.35}, "top": {"r²SCAN+rVV10": 1.52, "r²SCAN": 1.73, "rev-vdW-DF2": 1.59, "PBE0-D3(BJ)": 1.69}, "products": {"r²SCAN+rVV10": -1.33, "r²SCAN": -1.4, "rev-vdW-DF2": -1.2, "PBE0-D3(BJ)": -1.21}}, "barrier_eV": {"r²SCAN+rVV10": 1.97, "r²SCAN": 1.99, "rev-vdW-DF2": 1.93, "PBE0-D3(BJ)": 2.03}, "r²SCAN+rVV10": {"zero-point_energies_to_add_eV": {"before the top": 0.08, "top": -0.03, "products": 0.03}, "top's_imaginary_wavenumber_with_the_rest_of_the_film_held_per_cm": 1148, "bare_film": {"M's_neighbours_Å": "O 1.63, O 1.63, O 1.64, C 1.83", "X's_neighbours_Å": "H 1.09, H 1.09, H 1.10, Si 1.83", "angles_at_X_from_M_degrees": [110, 111, 113], "distances_Å": {"M–X": 1.83}, "Bader_charges": {"M": 3.15, "X": -0.8}, "gap_at_Γ_eV": {"r²SCAN+rVV10": 6.12, "PBE0-D3(BJ)": 7.88}}, "before the top": {"distances_Å": {"M–X": 1.83, "M–Y": 4.69, "Y–H": 0.97, "X–H": 4.1}, "Bader_charges": {"M": 3.15, "X": -0.8, "Y": -1.26, "H": 0.63}, "Y's_neighbours_Å": "H 0.97, H 0.97", "gap_at_Γ_eV": {"r²SCAN+rVV10": 5.95, "PBE0-D3(BJ)": 7.96}}, "top": {"distances_Å": {"M–X": 2.15, "M–Y": 1.81, "Y–H": 1.24, "X–H": 1.36}, "Bader_charges": {"M": 3.2, "X": -0.67, "Y": -1.38, "H": 0.48}, "gap_at_Γ_eV": {"r²SCAN+rVV10": 5.51, "PBE0-D3(BJ)": 7.24}}, "products": {"distances_Å": {"M–Y": 1.61}, "Bader_charges": {"M": 3.26, "Y": -1.48}, "Y's_neighbours_Å": "H 0.97, Si 1.61", "gap_at_Γ_eV": {"r²SCAN+rVV10": 5.99, "PBE0-D3(BJ)": 7.75}}, "atoms_about_M_at_the_top_Å": "Si(M) 0.00 0.00 0.00; O -0.09 1.22 1.08; O -0.82 -1.25 0.74; O -1.12 0.22 -1.22; O(Y) 1.26 0.72 -1.08; H(H) 1.75 -0.24 -0.47; C(X) 1.71 -1.22 0.47; H 1.16 0.63 -2.04; H 1.61 -1.14 1.55; H 1.43 -2.21 0.13; Si -2.72 -0.04 -1.24; H 2.80 -1.12 0.30; H 0.12 2.57 -2.71; H 3.85 0.95 -0.30; O 2.06 -1.88 -2.95; O 1.71 0.51 -3.93", "rates": {"25 °C": {"log10_prefactor_per_s": 13.7, "log10_rate_once_there_per_s": -19.5, "log10_rate_at_1_bar_per_s": -20.2, "its_range_over_the_methods": [-23.6, -20.2], "free_energy_of_reaction_eV": -1.27}, "400 °C": {"log10_prefactor_per_s": 12.5, "log10_rate_once_there_per_s": -2.2, "log10_rate_at_1_bar_per_s": -6.2, "its_range_over_the_methods": [-7.8, -6.2], "free_energy_of_reaction_eV": -1.19}, "900 °C": {"log10_prefactor_per_s": 12.1, "log10_rate_once_there_per_s": 3.7, "log10_rate_at_1_bar_per_s": -1.3, "its_range_over_the_methods": [-2.2, -1.3], "free_energy_of_reaction_eV": -1.08}}}}, {"cell": 3, "atoms_M_and_X": [18, 37], "chosen_for": "being typical", "outcome": "The path has one saddle. The barrier counts from another minimum of the molecule's, which lies 0.06 eV under the path's start. That minimum was found close by in another search, which may not be among these runs.", "over_the_free_gas_and_the_bare_film_eV": {"before the top": {"r²SCAN+rVV10": -0.48, "r²SCAN": -0.32, "rev-vdW-DF2": -0.41, "PBE0-D3(BJ)": -0.4}, "top": {"r²SCAN+rVV10": 1.69, "r²SCAN": 1.88, "rev-vdW-DF2": 1.74, "PBE0-D3(BJ)": 1.86}, "products": {"r²SCAN+rVV10": -1.18, "r²SCAN": -1.25, "rev-vdW-DF2": -1.05, "PBE0-D3(BJ)": -1.05}}, "barrier_eV": {"r²SCAN+rVV10": 2.17, "r²SCAN": 2.2, "rev-vdW-DF2": 2.15, "PBE0-D3(BJ)": 2.26}, "r²SCAN+rVV10": {"zero-point_energies_to_add_eV": {"before the top": 0.08, "top": -0.03, "products": 0.02}, "top's_imaginary_wavenumber_with_the_rest_of_the_film_held_per_cm": 1125, "bare_film": {"M's_neighbours_Å": "O 1.62, O 1.62, O 1.63, C 1.84", "X's_neighbours_Å": "H 1.09, H 1.10, H 1.10, Si 1.84", "angles_at_X_from_M_degrees": [109, 110, 113], "distances_Å": {"M–X": 1.84}, "Bader_charges": {"M": 3.16, "X": -0.77}, "gap_at_Γ_eV": {"r²SCAN+rVV10": 6.12, "PBE0-D3(BJ)": 7.88}}, "before the top": {"distances_Å": {"M–X": 1.85, "M–Y": 3.83, "Y–H": 0.97, "X–H": 3.35}, "Bader_charges": {"M": 3.16, "X": -0.79, "Y": -1.26, "H": 0.62}, "Y's_neighbours_Å": "H 0.97, H 0.97", "gap_at_Γ_eV": {"r²SCAN+rVV10": 5.71, "PBE0-D3(BJ)": 7.76}}, "top": {"distances_Å": {"M–X": 2.23, "M–Y": 1.82, "Y–H": 1.13, "X–H": 1.46}, "Bader_charges": {"M": 3.19, "X": -0.64, "Y": -1.39, "H": 0.55}, "gap_at_Γ_eV": {"r²SCAN+rVV10": 5.01, "PBE0-D3(BJ)": 6.68}}, "products": {"distances_Å": {"M–Y": 1.63}, "Bader_charges": {"M": 3.26, "Y": -1.44}, "Y's_neighbours_Å": "H 0.96, Si 1.63", "gap_at_Γ_eV": {"r²SCAN+rVV10": 6.18, "PBE0-D3(BJ)": 7.98}}, "atoms_about_M_at_the_top_Å": "Si(M) 0.00 0.00 0.00; O 0.78 1.25 0.70; O -1.50 -0.17 0.65; O 0.61 -1.36 0.75; O(Y) 0.99 -0.31 -1.49; H(H) 0.15 0.33 -1.89; C(X) -0.99 1.19 -1.60; H -1.19 2.01 -0.90; H 1.29 -1.16 -1.88; H -1.94 0.74 -1.90; H -1.36 -2.45 -0.96; H -0.57 1.70 -2.49; H -1.54 -1.63 -2.54; O 1.99 -2.69 -2.96", "rates": {"25 °C": {"log10_prefactor_per_s": 13.4, "log10_rate_once_there_per_s": -23.2, "log10_rate_at_1_bar_per_s": -23.6, "its_range_over_the_methods": [-26.5, -23.6], "free_energy_of_reaction_eV": -1.12}, "400 °C": {"log10_prefactor_per_s": 12.2, "log10_rate_once_there_per_s": -4.0, "log10_rate_at_1_bar_per_s": -7.9, "its_range_over_the_methods": [-9.3, -7.9], "free_energy_of_reaction_eV": -1.05}, "900 °C": {"log10_prefactor_per_s": 11.8, "log10_rate_once_there_per_s": 2.5, "log10_rate_at_1_bar_per_s": -2.4, "its_range_over_the_methods": [-3.2, -2.4], "free_energy_of_reaction_eV": -0.95}}}}], "run_times": ["r²SCAN+rVV10 relaxation of the film alone, in VASP, 3 runs (144 atoms): 359 to 637 s each on 16 vCPUs (AMD EPYC, Intel Xeon).", "a search for the reaction's paths with the learned potential PET-MAD and D3(BJ), 3 runs (147 atoms): 1,855 to 2,577 s each on 32 vCPUs (AMD EPYC).", "r²SCAN+rVV10 search for the saddle and its two sides, in VASP, with the learned potential PET-MAD choosing the steps, 6 runs (147 atoms): 2,446 to 3,796 s each on 16 vCPUs (AMD EPYC, Intel Xeon).", "r²SCAN+rVV10 relaxation of the products, in VASP, with the learned potential PET-MAD choosing the steps, 12 runs (142 atoms): 245 to 990 s each on 16 vCPUs (AMD EPYC, Intel Xeon).", "single points in r²SCAN+rVV10, then rev-vdW-DF2, then r²SCAN, then PBE0-D3(BJ), in VASP, 23 runs (3 to 147 atoms): 158 to 2,158 s each on 16 vCPUs (AMD EPYC, Intel Xeon).", "r²SCAN+rVV10 vibrations of the reacting atoms, by finite differences, in VASP, 24 runs (142 to 147 atoms): 848 to 5,405 s each on 16 vCPUs (AMD EPYC, Intel Xeon).", "r²SCAN+rVV10 single points with no spin, opposed spins and as a triplet, in VASP, 12 runs (142 to 147 atoms): 463 to 894 s each on 16 vCPUs (AMD EPYC, Intel Xeon).", "r²SCAN+rVV10 relaxation of the film once the gas is taken out, in VASP, with the learned potential PET-MAD choosing the steps, 6 runs (144 atoms): 275 to 542 s each on 16 vCPUs (AMD EPYC, Intel Xeon).", "r²SCAN+rVV10 relaxation and vibrations of the free gas, in VASP, 2 runs (3 to 5 atoms): 507 to 632 s each on 16 vCPUs (Intel Xeon)."]}